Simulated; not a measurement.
{"step": "Mo(NH3)Cl4* → MoCl4* + NH3*", "face": "β-Mo₂N(001)", "about": "Part of a network of reactions for the thermal atomic layer deposition of Mo2N on itself. The slab was cut from the crystal at rev-vdW-DF2's lattice (a = 4.244, c = 7.987 Å), and is 10.3 Å thick, with its lowest 67% of atoms held and Mo and N outermost. In rev-vdW-DF2 it had the lowest surface energy of 12 endings with the film's own formula, of 8 low-index faces that aren't polar, each in its smallest cell. In rev-vdW-DF2's tests of this slab with Cl, CO and an adatom, a finer k-mesh than the energies' moved an energy of adsorption by up to 0.03 eV (1.3%), a wider cell (where the site was the same) by 0.01 eV (0.4%), and more held layers by 0.01 eV (0.6%), where the percentages are of those energies' mean size. In rev-vdW-DF2 3.5% of the bulk crystal's phonon modes are imaginary, down to 125i cm⁻¹, so it may distort, though this slab didn't. By that functional's static energies this ending would take up more N wherever the film is stable, so a lone fragment here binds to a face that would probably be partly covered. Vibrations are taken on a rigid slab, so by the reduced mass the stretch of a bond to one of its N, other than H's, can be a quarter or more too low. The film is taken to be this form of the crystal, though it may grow in another, or be amorphous.", "method": "Plane-wave PAW DFT in our DFT code. rev-vdW-DF2 made the structures and vibrations, from starts that learned potentials proposed, and r²SCAN+rVV10, optB88-vdW and RPBE are single points on those structures. optB88-vdW is close kin to rev-vdW-DF2, so their agreement shows little, and RPBE has no dispersion, so it binds large fragments too weakly. A star marks what is adsorbed. Each fragment is alone in its cell on a clean face, where a film that grows is crowded and rough. Energies are electronic, with no zero-point energy unless they say so. The slab is Mo72N36, with its lowest 72 atoms held, in a cell of 1.08 nm² by 30 Å, with a dipole correction. Its k-mesh is 2×2 shifted for structures and 3×3 shifted for energies, which are extrapolated from a Gaussian smearing of 0.2 eV. Each energy had a search for lower electronic states. rev-vdW-DF2's also tested for a magnet, and the other methods have spin only where it found one. Wavenumbers are with the slab held still, so by the reduced mass the stretch of a bond to one of its atoms is too low, by up to about half where that atom is much the lighter. Reactants and products are each at their lowest found, and apart, from runs that aren't among those timed here. For a metal complex that any cycle doses, a whole silane, H2, O2, O3 and N2O, that is only among the forms in which it lands from the gas. Atoms count as bonded within 1.22 times the sum of their covalent radii plus 0.1 Å, and hollows of different stacking aren't told apart.", "search": "The learned potential PET-MAD began 18 scans and 40 guesses with the bonds half made, and refined the lowest, which it also tried at 24 other places. Another learned potential climbed from 32 copies of the lowest tops. DFT tried 4 of the lowest paths, and a lower one may exist. Moves between sites and conformers are taken to be faster than the step. One calculator jumped between all these structures, which is the likely cause of any warning on its trajectory's energy.", "known_errors": ["Against 15 barriers of small molecules on Ru, Rh, Ir and NiAl, derived from measurements (three are those of functionals that match molecular beams, one of them RPBE), the mean absolute error was 0.41 eV (46% of the mean size) in rev-vdW-DF2, 0.50 (55%) in r²SCAN+rVV10, 0.35 (39%) in optB88-vdW and 0.16 (18%) in RPBE. On average rev-vdW-DF2 put the 7 from the gas 0.56 eV (77%) too low, the 5 splittings on the surface 0.29 eV (31%) too low and the 3 recombinations 0.28 eV (22%) too high. In rev-vdW-DF2, 29 differences between them of over 0.2 eV (0.87 on average) were 58% off, and 86% had the right sign. So rev-vdW-DF2 missed our pass mark (0.2 eV and 25%, with differences under 50% off and 85% right in sign). RPBE met it. Trends between faces are barely tested. No measured case had a halogen, a precursor or a large ligand, or was on Mo or a silicide.", "In all 26 whole reactions that were checked against tabulated enthalpies (of metal halides, carbonyls and RuO₄), all four methods put the way from the gaseous precursor to the film too far uphill, by a mean 1.6 to 1.9 eV a molecule (47% to 57% of the mean size). Their spread doesn't show this error, and how it's shared among the steps is unknown.", "A random 162 steps were searched again on PET-MAD alone, about three times as hard and from another seed. In rev-vdW-DF2 its top was over 0.1 eV lower (about 14% of a typical barrier) in 24, and that much higher in 11. Only 10 of the lower ones were converged saddles that lead to the products, and those were at most 0.5 eV lower.", "As a test of the program alone, VASP made r²SCAN+rVV10 single points on the same structures for 1099 steps of smaller fragments without spin. Its barriers differed from our DFT code's by a mean 0.004 eV (0.6% of their mean size), and by at most 0.03."], "outcome": "On the lowest proposed path DFT couldn't converge this step's saddle, so the barrier is only an estimate, which may be too high or too low. The top is no stationary point: DFT relaxed it with its reacting coordinates held where PET-MAD's path was highest, and with springs on any other bond within the adsorbate that was about to part. ", "reaction_energy_eV": {"rev-vdW-DF2": -0.12, "r²SCAN+rVV10": -0.21, "optB88-vdW": -0.28, "RPBE": -0.06, "range": "0.22 eV, 131% of their mean size (0.16 eV without RPBE)", "signs": "agree"}, "in_rev-vdW-DF2": {"apart": {"Mo(NH3)Cl4*": "Mo to 4 Mo; Cl to 1 Mo (×4)", "MoCl4*": "Mo to 1 Mo; Cl to 1 Mo (×4)", "NH3*": "N to 1 Mo"}, "at_the_top": {"bonds_to_the_slab_Å": {"Mo1–Mo(s)": [2.87, 2.88, 2.94, 2.94], "Cl2–Mo(s)": [2.46], "Cl3–Mo(s)": [2.48], "Cl4–Mo(s)": [2.47], "Cl5–Mo(s)": [2.47]}, "own_bonds_Å": {"Mo1–Cl2": 2.43, "Mo1–Cl3": 2.4, "Mo1–Cl4": 2.41, "Mo1–Cl5": 2.43, "N6–H7": 1.02, "N6–H8": 1.02, "N6–H9": 1.02}, "bader_charge_e": -1.23, "bader_charges_e": {"Mo1": 0.99, "Cl2": -0.56, "Cl3": -0.55, "Cl4": -0.55, "Cl5": -0.56, "N6": -1.01, "H7": 0.34, "H8": 0.33, "H9": 0.33}, "work_function_eV": {"clean": 4.15, "with_it": 4.53}, "d_band_centre_of_the_bonded_atoms_when_clean_eV": -0.3, "moment_of_the_cell_μB": 1.05, "largest_move_of_a_slab_atom_Å": 0.12, "wavenumbers_cm-1": "25i 38 63 65 68 75 91 108 147 149 150 164 191 191 206 211 214 264 290 306 309 1014 1611 1614 3358 3477 3480", "structure_Å": "Mo1 0.00 0.00 1.82; Cl2 1.68 -1.70 2.24; Cl3 -1.69 -1.67 2.21; Cl4 1.69 1.68 2.19; Cl5 -1.68 1.70 2.25; N6 3.14 -0.03 4.95; H7 3.27 0.03 3.93; H8 3.52 -0.93 5.24; H9 3.73 0.69 5.37; Mo(s) 1.47 1.47 -0.26; Mo(s) -1.50 -1.47 -0.25; Mo(s) 1.43 -1.46 -0.20; Mo(s) -1.46 1.45 -0.20"}}, "doubts": ["Some of these results are doubtful; see the notes after them."], "notes_on_the_results": {"doubts": ["Mo(NH3)Cl4* has a moment in r²SCAN+rVV10 that differs from rev-vdW-DF2's by over 2 μB, so that energy may include the slab's own magnetism.", "MoCl4* has a moment in r²SCAN+rVV10 that differs from rev-vdW-DF2's by over 2 μB, so that energy may include the slab's own magnetism.", "NH3* had the program's warning on its electronic state: density in vacuum.", "The top has a moment in r²SCAN+rVV10 that differs from rev-vdW-DF2's by over 2 μB, so that energy may include the slab's own magnetism."]}, "run_times": ["a search for a fragment's poses with the learned potential PET-MAD (117 atoms): 1,794 s on 16 vCPUs (Intel Xeon).", "a search for a step's saddles with the learned potential PET-MAD (117 atoms): 2,291 s on 16 vCPUs (AMD EPYC).", "rev-vdW-DF2 search for a saddle and its ends in our DFT code, with the learned potential PET-MAD choosing the steps, 2 runs (117 atoms): 1,258 to 6,073 s each on 16 vCPUs (AMD EPYC, Intel Xeon).", "rev-vdW-DF2 relaxation of a slab in our DFT code (108 atoms): 56 s on 16 vCPUs (AMD EPYC).", "rev-vdW-DF2 single point on a slab in our DFT code, with a search for lower electronic states, 2 runs (108 atoms): 44 to 733 s each on 16 vCPUs (AMD EPYC, Intel Xeon).", "r²SCAN+rVV10 single point on a slab in our DFT code, with a search for lower electronic states (108 atoms): 206 s on 16 vCPUs (AMD EPYC).", "optB88-vdW single point on a slab in our DFT code, with a search for lower electronic states (108 atoms): 107 s on 16 vCPUs (Intel Xeon).", "RPBE single point on a slab in our DFT code, with a search for lower electronic states (108 atoms): 61 s on 16 vCPUs (AMD EPYC).", "searches for saddles and their ends with a learned potential, and not DFT (117 atoms): 42 s on one shared H100.", "rev-vdW-DF2 single point on a slab in our DFT code, with a search for lower electronic states (117 atoms): 334 s on 32 vCPUs (AMD EPYC).", "r²SCAN+rVV10 single point on a slab in our DFT code, with a search for lower electronic states (117 atoms): 1,113 s on 32 vCPUs (Intel Xeon).", "optB88-vdW single point on a slab in our DFT code, with a search for lower electronic states (117 atoms): 288 s on 32 vCPUs (Intel Xeon).", "RPBE single point on a slab in our DFT code, with a search for lower electronic states (117 atoms): 569 s on 32 vCPUs (AMD EPYC).", "rev-vdW-DF2 force constants of an adsorbate by finite differences in our DFT code, 2 runs (117 atoms): 2,336 to 3,299 s each on 16 vCPUs (Intel Xeon)."]}